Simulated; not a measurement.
{"material": "Bi in Ag", "family": "solutes and stacking faults in silver and gold", "design": {"metal": "Ag", "solute": "Bi"}, "subject": "A solute's effect on the intrinsic stacking fault of an fcc metal", "method": "The DFT code: r²SCAN with PAW at 420 eV and Gaussian smearing of 0.2 eV, extrapolated to none. Periodic stacks of six close-packed layers of four atoms, with and without an intrinsic fault, have their atoms relaxed in a fixed cell, on a mesh of 15×15×5 k-points, or 17×17×6 in Cu. A solute's volume comes from the stress in a cube of 108 atoms, which the learned potential PET-OMat relaxes first. It has 6×6×6 k-points, or 3×3×3 where a solute off centre leaves too little symmetry, which moved three solutes' volumes by 0.3 to 0.8 Å³. Solutes from Ti to Co, Nb to Ru and Ta to Os are given a starting spin. If PET-OMat finds that a rattle lowers any stack with the solute, all four start from its rattled minima. Those stacks, and the ones with spin in Ag or Au, have 11×11×4 k-points, or 13×13×5 in Cu.", "check_against_measurements": {"summary": "Six pure metals' faults were compared with the medians of electron microscopy's values (among them Cockayne 1971, Stobbs 1971, Jenkins 1972, Carter 1977, Mills 1989 and Balk 2001), and the ratio between two of them was about 30% off. Five solutes' slopes were 1.6 mJ/m² off for each at.%, against 2.7 for predicting no change: Sn in Ag (Ruff 1967), and in Cu, where ours were all steeper, Al (Carter 1977 and others), Mn (Phil. Mag. A 56, 161, 1987), Zn (Howie 1961) and Ge (J. Phys. Soc. Japan 18 Suppl. II, 118, 1963), the last two being single alloys of 8 to 10 at.% that we set against other studies' pure Cu. A sixth, Mg in Al (Kritzinger 1967), whose measured change is within its own error, was missed by 36. Those slopes took the pure metal as the zero. After tests in thicker stacks the third layer replaced it, and the same five are then 0.95 mJ/m² off, which is no fresh test. Differences between solutes were tested only within Cu, while nothing checks a solute in Au or the added volume.", "properties": {"slope of the stacking-fault energy": {"bar": "missed, with an error of 1.6 mJ/m² on five solutes in Cu and Ag, which is just at the bar and beats the 2.7 of predicting no change, though counting an imprecise measurement in Al would make both about 15, and the slope's zero has since been changed", "least_change_taken_as_resolved": "2.4 mJ/m² per at.%"}}}, "limits": "All is at 0 K. The solute takes the place of a metal atom and lies at random, so it doesn't gather at the fault, and whether it would dissolve or precipitate isn't tested. Each solute has six images of itself two bond lengths away in its layer, with their spins parallel. The third layer is the slope's zero, which leaves out whatever the solute does from afar, as by swelling the lattice. For six solutes in Cu, five of them picked since their third layer lay far from the pure metal's value, stacks of twelve layers gave slopes within 1.0 mJ/m² of these with their own farthest layer as the zero, and within 2.6 with the pure metal as the zero. All four slopes that were checked in Cu were 0.4 to 1.2 mJ/m² too negative, so the sign of a slope smaller than that is unsure. A solute with spin starts from one state in each cell, and no lower one is sought. In the DFT code, another start lowered the unrelaxed stack with the solute beside the fault by 0.04 to 0.06 eV for Ti in Ag, by 0.02 for V in Au, and by under 0.01 for six other pairs. There 0.01 eV is 0.4 mJ/m² in the slope, so the sign of Ti's in Ag is unsure.", "values": [{"property": "volume that one dissolved atom adds", "value": 12.778, "unit": "Å³"}, {"property": "stacking-fault energy of the pure metal", "value": 18.212, "unit": "mJ/m²"}, {"property": "slope of the stacking-fault energy", "value": -2.891, "unit": "mJ/m² per at.%"}], "report": "Ag is fcc here, with a = 4.105 Å and a bulk modulus of 102 GPa.\nIn the grain, Bi (in place of one Ag, 12 neighbours at 3.00 Å and the next at 4.12) changes the volume by +12.78 Å³, or +74% of one Ag atom's. The learned potential PET-OMat relaxed that cell, and r²SCAN's forces on it were too small to ask for a further step.\nAt 0 K, the intrinsic stacking fault of pure Ag costs 18.2 mJ/m². With Bi as a quarter of the first, second or third layer from the fault, it costs -7.7, 9.0 or 18.7. In so thin a stack the solute's images can shift all three alike, so the third is taken as the zero. A random solution has the first two's differences from it on both sides of the fault, so each at.% changes the fault's energy by -2.89 mJ/m².", "cells": [{"cell": "clean grain", "dft_version": "0.2.0", "k_mesh": [6, 6, 6], "energy_eV": -821225.5032094361, "stress_GPa": [[0.0319, -0.0, 0.0], [-0.0, 0.0319, -0.0], [0.0, -0.0, 0.0319]], "total_site_moment_bohr_magnetons": 0.0, "start_made_by": "the ideal lattice", "start_angstrom": {"symbols": ["Ag", "Ag", "Ag", "Ag", "Ag", "Ag", "Ag", "Ag", "Ag", "Ag", "Ag", "Ag", "Ag", "Ag", "Ag", "Ag", "Ag", "Ag", "Ag", "Ag", "Ag", "Ag", "Ag", "Ag", "Ag", "Ag", "Ag", "Ag", "Ag", "Ag", "Ag", "Ag", "Ag", "Ag", "Ag", "Ag", "Ag", "Ag", "Ag", "Ag", "Ag", "Ag", "Ag", "Ag", "Ag", "Ag", "Ag", "Ag", "Ag", "Ag", "Ag", "Ag", "Ag", "Ag", "Ag", "Ag", "Ag", "Ag", "Ag", "Ag", "Ag", "Ag", "Ag", "Ag", "Ag", "Ag", "Ag", "Ag", "Ag", "Ag", "Ag", "Ag", "Ag", "Ag", "Ag", "Ag", "Ag", "Ag", "Ag", "Ag", "Ag", "Ag", "Ag", "Ag", "Ag", "Ag", "Ag", "Ag", "Ag", "Ag", "Ag", "Ag", "Ag", "Ag", "Ag", "Ag", "Ag", "Ag", "Ag", "Ag", "Ag", "Ag", "Ag", "Ag", "Ag", "Ag", "Ag", "Ag"], "cell": [[12.3144, 0.0, 0.0], [0.0, 12.3144, 0.0], [0.0, 0.0, 12.3144]], "positions": [[0.0, 0.0, 0.0], [0.0, 2.0524, 2.0524], [2.0524, 0.0, 2.0524], [2.0524, 2.0524, 0.0], [0.0, 0.0, 4.1048], [0.0, 2.0524, 6.1572], [2.0524, 0.0, 6.1572], [2.0524, 2.0524, 4.1048], [0.0, 0.0, 8.2096], [0.0, 2.0524, 10.262], [2.0524, 0.0, 10.262], [2.0524, 2.0524, 8.2096], [0.0, 4.1048, 0.0], [0.0, 6.1572, 2.0524], [2.0524, 4.1048, 2.0524], [2.0524, 6.1572, 0.0], [0.0, 4.1048, 4.1048], [0.0, 6.1572, 6.1572], [2.0524, 4.1048, 6.1572], [2.0524, 6.1572, 4.1048], [0.0, 4.1048, 8.2096], [0.0, 6.1572, 10.262], [2.0524, 4.1048, 10.262], [2.0524, 6.1572, 8.2096], [0.0, 8.2096, 0.0], [0.0, 10.262, 2.0524], [2.0524, 8.2096, 2.0524], [2.0524, 10.262, 0.0], [0.0, 8.2096, 4.1048], [0.0, 10.262, 6.1572], [2.0524, 8.2096, 6.1572], [2.0524, 10.262, 4.1048], [0.0, 8.2096, 8.2096], [0.0, 10.262, 10.262], [2.0524, 8.2096, 10.262], [2.0524, 10.262, 8.2096], [4.1048, 0.0, 0.0], [4.1048, 2.0524, 2.0524], [6.1572, 0.0, 2.0524], [6.1572, 2.0524, 0.0], [4.1048, 0.0, 4.1048], [4.1048, 2.0524, 6.1572], [6.1572, 0.0, 6.1572], [6.1572, 2.0524, 4.1048], [4.1048, 0.0, 8.2096], [4.1048, 2.0524, 10.262], [6.1572, 0.0, 10.262], [6.1572, 2.0524, 8.2096], [4.1048, 4.1048, 0.0], [4.1048, 6.1572, 2.0524], [6.1572, 4.1048, 2.0524], [6.1572, 6.1572, 0.0], [4.1048, 4.1048, 4.1048], [4.1048, 6.1572, 6.1572], [6.1572, 4.1048, 6.1572], [6.1572, 6.1572, 4.1048], [4.1048, 4.1048, 8.2096], [4.1048, 6.1572, 10.262], [6.1572, 4.1048, 10.262], [6.1572, 6.1572, 8.2096], [4.1048, 8.2096, 0.0], [4.1048, 10.262, 2.0524], [6.1572, 8.2096, 2.0524], [6.1572, 10.262, 0.0], [4.1048, 8.2096, 4.1048], [4.1048, 10.262, 6.1572], [6.1572, 8.2096, 6.1572], [6.1572, 10.262, 4.1048], [4.1048, 8.2096, 8.2096], [4.1048, 10.262, 10.262], [6.1572, 8.2096, 10.262], [6.1572, 10.262, 8.2096], [8.2096, 0.0, 0.0], [8.2096, 2.0524, 2.0524], [10.262, 0.0, 2.0524], [10.262, 2.0524, 0.0], [8.2096, 0.0, 4.1048], [8.2096, 2.0524, 6.1572], [10.262, 0.0, 6.1572], [10.262, 2.0524, 4.1048], [8.2096, 0.0, 8.2096], [8.2096, 2.0524, 10.262], [10.262, 0.0, 10.262], [10.262, 2.0524, 8.2096], [8.2096, 4.1048, 0.0], [8.2096, 6.1572, 2.0524], [10.262, 4.1048, 2.0524], [10.262, 6.1572, 0.0], [8.2096, 4.1048, 4.1048], [8.2096, 6.1572, 6.1572], [10.262, 4.1048, 6.1572], [10.262, 6.1572, 4.1048], [8.2096, 4.1048, 8.2096], [8.2096, 6.1572, 10.262], [10.262, 4.1048, 10.262], [10.262, 6.1572, 8.2096], [8.2096, 8.2096, 0.0], [8.2096, 10.262, 2.0524], [10.262, 8.2096, 2.0524], [10.262, 10.262, 0.0], [8.2096, 8.2096, 4.1048], [8.2096, 10.262, 6.1572], [10.262, 8.2096, 6.1572], [10.262, 10.262, 4.1048], [8.2096, 8.2096, 8.2096], [8.2096, 10.262, 10.262], [10.262, 8.2096, 10.262], [10.262, 10.262, 8.2096]]}, "relaxed_by_dft_angstrom": {"symbols": ["Ag", "Ag", "Ag", "Ag", "Ag", "Ag", "Ag", "Ag", "Ag", "Ag", "Ag", "Ag", "Ag", "Ag", "Ag", "Ag", "Ag", "Ag", "Ag", "Ag", "Ag", "Ag", "Ag", "Ag", "Ag", "Ag", "Ag", "Ag", "Ag", "Ag", "Ag", "Ag", "Ag", "Ag", "Ag", "Ag", "Ag", "Ag", "Ag", "Ag", "Ag", "Ag", "Ag", "Ag", "Ag", "Ag", "Ag", "Ag", "Ag", "Ag", "Ag", "Ag", "Ag", "Ag", "Ag", "Ag", "Ag", "Ag", "Ag", "Ag", "Ag", "Ag", "Ag", "Ag", "Ag", "Ag", "Ag", "Ag", "Ag", "Ag", "Ag", "Ag", "Ag", "Ag", "Ag", "Ag", "Ag", "Ag", "Ag", "Ag", "Ag", "Ag", "Ag", "Ag", "Ag", "Ag", "Ag", "Ag", "Ag", "Ag", "Ag", "Ag", "Ag", "Ag", "Ag", "Ag", "Ag", "Ag", "Ag", "Ag", "Ag", "Ag", "Ag", "Ag", "Ag", "Ag", "Ag", "Ag"], "cell": [[12.3144, 0.0, 0.0], [0.0, 12.3144, 0.0], [0.0, 0.0, 12.3144]], "positions": [[0.0, 0.0, 0.0], [0.0, 2.0524, 2.0524], [2.0524, 0.0, 2.0524], [2.0524, 2.0524, 0.0], [0.0, 0.0, 4.1048], [0.0, 2.0524, 6.1572], [2.0524, 0.0, 6.1572], [2.0524, 2.0524, 4.1048], [0.0, 0.0, 8.2096], [0.0, 2.0524, 10.262], [2.0524, 0.0, 10.262], [2.0524, 2.0524, 8.2096], [0.0, 4.1048, 0.0], [0.0, 6.1572, 2.0524], [2.0524, 4.1048, 2.0524], [2.0524, 6.1572, 0.0], [0.0, 4.1048, 4.1048], [0.0, 6.1572, 6.1572], [2.0524, 4.1048, 6.1572], [2.0524, 6.1572, 4.1048], [0.0, 4.1048, 8.2096], [0.0, 6.1572, 10.262], [2.0524, 4.1048, 10.262], [2.0524, 6.1572, 8.2096], [0.0, 8.2096, 0.0], [0.0, 10.262, 2.0524], [2.0524, 8.2096, 2.0524], [2.0524, 10.262, 0.0], [0.0, 8.2096, 4.1048], [0.0, 10.262, 6.1572], [2.0524, 8.2096, 6.1572], [2.0524, 10.262, 4.1048], [0.0, 8.2096, 8.2096], [0.0, 10.262, 10.262], [2.0524, 8.2096, 10.262], [2.0524, 10.262, 8.2096], [4.1048, 0.0, 0.0], [4.1048, 2.0524, 2.0524], [6.1572, 0.0, 2.0524], [6.1572, 2.0524, 0.0], [4.1048, 0.0, 4.1048], [4.1048, 2.0524, 6.1572], [6.1572, 0.0, 6.1572], [6.1572, 2.0524, 4.1048], [4.1048, 0.0, 8.2096], [4.1048, 2.0524, 10.262], [6.1572, 0.0, 10.262], [6.1572, 2.0524, 8.2096], [4.1048, 4.1048, 0.0], [4.1048, 6.1572, 2.0524], [6.1572, 4.1048, 2.0524], [6.1572, 6.1572, 0.0], [4.1048, 4.1048, 4.1048], [4.1048, 6.1572, 6.1572], [6.1572, 4.1048, 6.1572], [6.1572, 6.1572, 4.1048], [4.1048, 4.1048, 8.2096], [4.1048, 6.1572, 10.262], [6.1572, 4.1048, 10.262], [6.1572, 6.1572, 8.2096], [4.1048, 8.2096, 0.0], [4.1048, 10.262, 2.0524], [6.1572, 8.2096, 2.0524], [6.1572, 10.262, 0.0], [4.1048, 8.2096, 4.1048], [4.1048, 10.262, 6.1572], [6.1572, 8.2096, 6.1572], [6.1572, 10.262, 4.1048], [4.1048, 8.2096, 8.2096], [4.1048, 10.262, 10.262], [6.1572, 8.2096, 10.262], [6.1572, 10.262, 8.2096], [8.2096, 0.0, 0.0], [8.2096, 2.0524, 2.0524], [10.262, 0.0, 2.0524], [10.262, 2.0524, 0.0], [8.2096, 0.0, 4.1048], [8.2096, 2.0524, 6.1572], [10.262, 0.0, 6.1572], [10.262, 2.0524, 4.1048], [8.2096, 0.0, 8.2096], [8.2096, 2.0524, 10.262], [10.262, 0.0, 10.262], [10.262, 2.0524, 8.2096], [8.2096, 4.1048, 0.0], [8.2096, 6.1572, 2.0524], [10.262, 4.1048, 2.0524], [10.262, 6.1572, 0.0], [8.2096, 4.1048, 4.1048], [8.2096, 6.1572, 6.1572], [10.262, 4.1048, 6.1572], [10.262, 6.1572, 4.1048], [8.2096, 4.1048, 8.2096], [8.2096, 6.1572, 10.262], [10.262, 4.1048, 10.262], [10.262, 6.1572, 8.2096], [8.2096, 8.2096, 0.0], [8.2096, 10.262, 2.0524], [10.262, 8.2096, 2.0524], [10.262, 10.262, 0.0], [8.2096, 8.2096, 4.1048], [8.2096, 10.262, 6.1572], [10.262, 8.2096, 6.1572], [10.262, 10.262, 4.1048], [8.2096, 8.2096, 8.2096], [8.2096, 10.262, 10.262], [10.262, 8.2096, 10.262], [10.262, 10.262, 8.2096]]}}, {"cell": "grain with one Bi", "site": "in place of one Ag, 12 neighbours at 3.00 Å and the next at 4.12", "energy_from_the_grain_eV": 0.0, "k_mesh": [6, 6, 6], "energy_eV": -826032.0806247166, "stress_GPa": [[-0.6674, -0.0, -0.0], [-0.0, -0.6674, -0.0], [-0.0, -0.0, -0.6674]], "total_site_moment_bohr_magnetons": 0.0, "start_made_by": "relaxation in the learned potential PET-OMat", "start_angstrom": {"symbols": ["Bi", "Ag", "Ag", "Ag", "Ag", "Ag", "Ag", "Ag", "Ag", "Ag", "Ag", "Ag", "Ag", "Ag", "Ag", "Ag", "Ag", "Ag", "Ag", "Ag", "Ag", "Ag", "Ag", "Ag", "Ag", "Ag", "Ag", "Ag", "Ag", "Ag", "Ag", "Ag", "Ag", "Ag", "Ag", "Ag", "Ag", "Ag", "Ag", "Ag", "Ag", "Ag", "Ag", "Ag", "Ag", "Ag", "Ag", "Ag", "Ag", "Ag", "Ag", "Ag", "Ag", "Ag", "Ag", "Ag", "Ag", "Ag", "Ag", "Ag", "Ag", "Ag", "Ag", "Ag", "Ag", "Ag", "Ag", "Ag", "Ag", "Ag", "Ag", "Ag", "Ag", "Ag", "Ag", "Ag", "Ag", "Ag", "Ag", "Ag", "Ag", "Ag", "Ag", "Ag", "Ag", "Ag", "Ag", "Ag", "Ag", "Ag", "Ag", "Ag", "Ag", "Ag", "Ag", "Ag", "Ag", "Ag", "Ag", "Ag", "Ag", "Ag", "Ag", "Ag", "Ag", "Ag", "Ag", "Ag"], "cell": [[12.3144, 0.0, 0.0], [0.0, 12.3144, 0.0], [0.0, 0.0, 12.3144]], "positions": [[0.001142, 0.002503, 0.005775], [0.001142, 2.121623, 2.124895], [2.120261, 0.002503, 2.124895], [2.120261, 2.121623, 0.005775], [0.001142, 0.002503, 4.130085], [0.001142, 2.061269, 6.162975], [2.059908, 0.002503, 6.162975], [2.063805, 2.065167, 4.127321], [0.001142, 0.002503, 8.195866], [0.001142, 2.121623, 10.201056], [2.120261, 0.002503, 10.201056], [2.063805, 2.065167, 8.19863], [0.001142, 4.126813, 0.005775], [0.001142, 6.159703, 2.064541], [2.063805, 4.124048, 2.068439], [2.059908, 6.159703, 0.005775], [0.001142, 4.125986, 4.129258], [0.001142, 6.159703, 6.162975], [2.059729, 4.113237, 6.162975], [2.059729, 6.159703, 4.116509], [0.001142, 4.125986, 8.196692], [0.001142, 6.159703, 10.261409], [2.063805, 4.124048, 10.257512], [2.059729, 6.159703, 8.209441], [0.001142, 8.192594, 0.005775], [0.001142, 10.197784, 2.124895], [2.063805, 8.195358, 2.068439], [2.120261, 10.197784, 0.005775], [0.001142, 8.19342, 4.129258], [0.001142, 10.258137, 6.162975], [2.059729, 8.206169, 6.162975], [2.063805, 10.25424, 4.127321], [0.001142, 8.19342, 8.196692], [0.001142, 10.197784, 10.201056], [2.063805, 8.195358, 10.257512], [2.063805, 10.25424, 8.19863], [4.125451, 0.002503, 0.005775], [4.122687, 2.065167, 2.068439], [6.158342, 0.002503, 2.064541], [6.158342, 2.061269, 0.005775], [4.124625, 0.002503, 4.129258], [4.111876, 2.06109, 6.162975], [6.158342, 0.002503, 6.162975], [6.158342, 2.06109, 4.116509], [4.124625, 0.002503, 8.196692], [4.122687, 2.065167, 10.257512], [6.158342, 0.002503, 10.261409], [6.158342, 2.06109, 8.209441], [4.124625, 4.125986, 0.005775], [4.111876, 6.159703, 2.064362], [6.158342, 4.113237, 2.064362], [6.158342, 6.159703, 0.005775], [4.111007, 4.112369, 4.115641], [4.109943, 6.159703, 6.162975], [6.158342, 4.111304, 6.162975], [6.158342, 6.159703, 4.114576], [4.111007, 4.112369, 8.21031], [4.111876, 6.159703, 10.261588], [6.158342, 4.113237, 10.261588], [6.158342, 6.159703, 8.211374], [4.124625, 8.19342, 0.005775], [4.122687, 10.25424, 2.068439], [6.158342, 8.206169, 2.064362], [6.158342, 10.258137, 0.005775], [4.111007, 8.207037, 4.115641], [4.111876, 10.258316, 6.162975], [6.158342, 8.208102, 6.162975], [6.158342, 10.258316, 4.116509], [4.111007, 8.207037, 8.21031], [4.122687, 10.25424, 10.257512], [6.158342, 8.206169, 10.261588], [6.158342, 10.258316, 8.209441], [8.191232, 0.002503, 0.005775], [8.193996, 2.065167, 2.068439], [10.196422, 0.002503, 2.124895], [10.196422, 2.121623, 0.005775], [8.192058, 0.002503, 4.129258], [8.204807, 2.06109, 6.162975], [10.256775, 0.002503, 6.162975], [10.252878, 2.065167, 4.127321], [8.192058, 0.002503, 8.196692], [8.193996, 2.065167, 10.257512], [10.196422, 0.002503, 10.201056], [10.252878, 2.065167, 8.19863], [8.192058, 4.125986, 0.005775], [8.204807, 6.159703, 2.064362], [10.252878, 4.124048, 2.068439], [10.256775, 6.159703, 0.005775], [8.205676, 4.112369, 4.115641], [8.20674, 6.159703, 6.162975], [10.256954, 4.113237, 6.162975], [10.256954, 6.159703, 4.116509], [8.205676, 4.112369, 8.21031], [8.204807, 6.159703, 10.261588], [10.252878, 4.124048, 10.257512], [10.256954, 6.159703, 8.209441], [8.192058, 8.19342, 0.005775], [8.193996, 10.25424, 2.068439], [10.252878, 8.195358, 2.068439], [10.196422, 10.197784, 0.005775], [8.205676, 8.207037, 4.115641], [8.204807, 10.258316, 6.162975], [10.256954, 8.206169, 6.162975], [10.252878, 10.25424, 4.127321], [8.205676, 8.207037, 8.21031], [8.193996, 10.25424, 10.257512], [10.252878, 8.195358, 10.257512], [10.252878, 10.25424, 8.19863]]}, "relaxed_by_dft_angstrom": {"symbols": ["Bi", "Ag", "Ag", "Ag", "Ag", "Ag", "Ag", "Ag", "Ag", "Ag", "Ag", "Ag", "Ag", "Ag", "Ag", "Ag", "Ag", "Ag", "Ag", "Ag", "Ag", "Ag", "Ag", "Ag", "Ag", "Ag", "Ag", "Ag", "Ag", "Ag", "Ag", "Ag", "Ag", "Ag", "Ag", "Ag", "Ag", "Ag", "Ag", "Ag", "Ag", "Ag", "Ag", "Ag", "Ag", "Ag", "Ag", "Ag", "Ag", "Ag", "Ag", "Ag", "Ag", "Ag", "Ag", "Ag", "Ag", "Ag", "Ag", "Ag", "Ag", "Ag", "Ag", "Ag", "Ag", "Ag", "Ag", "Ag", "Ag", "Ag", "Ag", "Ag", "Ag", "Ag", "Ag", "Ag", "Ag", "Ag", "Ag", "Ag", "Ag", "Ag", "Ag", "Ag", "Ag", "Ag", "Ag", "Ag", "Ag", "Ag", "Ag", "Ag", "Ag", "Ag", "Ag", "Ag", "Ag", "Ag", "Ag", "Ag", "Ag", "Ag", "Ag", "Ag", "Ag", "Ag", "Ag", "Ag"], "cell": [[12.3144, 0.0, 0.0], [0.0, 12.3144, 0.0], [0.0, 0.0, 12.3144]], "positions": [[0.001142, 0.002503, 0.005775], [0.001142, 2.121623, 2.124895], [2.120261, 0.002503, 2.124895], [2.120261, 2.121623, 0.005775], [0.001142, 0.002503, 4.130085], [0.001142, 2.061269, 6.162975], [2.059908, 0.002503, 6.162975], [2.063805, 2.065167, 4.127321], [0.001142, 0.002503, 8.195866], [0.001142, 2.121623, 10.201056], [2.120261, 0.002503, 10.201056], [2.063805, 2.065167, 8.19863], [0.001142, 4.126813, 0.005775], [0.001142, 6.159703, 2.064541], [2.063805, 4.124048, 2.068439], [2.059908, 6.159703, 0.005775], [0.001142, 4.125986, 4.129258], [0.001142, 6.159703, 6.162975], [2.059729, 4.113237, 6.162975], [2.059729, 6.159703, 4.116509], [0.001142, 4.125986, 8.196692], [0.001142, 6.159703, 10.261409], [2.063805, 4.124048, 10.257512], [2.059729, 6.159703, 8.209441], [0.001142, 8.192594, 0.005775], [0.001142, 10.197784, 2.124895], [2.063805, 8.195358, 2.068439], [2.120261, 10.197784, 0.005775], [0.001142, 8.19342, 4.129258], [0.001142, 10.258137, 6.162975], [2.059729, 8.206169, 6.162975], [2.063805, 10.25424, 4.127321], [0.001142, 8.19342, 8.196692], [0.001142, 10.197784, 10.201056], [2.063805, 8.195358, 10.257512], [2.063805, 10.25424, 8.19863], [4.125451, 0.002503, 0.005775], [4.122687, 2.065167, 2.068439], [6.158342, 0.002503, 2.064541], [6.158342, 2.061269, 0.005775], [4.124625, 0.002503, 4.129258], [4.111876, 2.06109, 6.162975], [6.158342, 0.002503, 6.162975], [6.158342, 2.06109, 4.116509], [4.124625, 0.002503, 8.196692], [4.122687, 2.065167, 10.257512], [6.158342, 0.002503, 10.261409], [6.158342, 2.06109, 8.209441], [4.124625, 4.125986, 0.005775], [4.111876, 6.159703, 2.064362], [6.158342, 4.113237, 2.064362], [6.158342, 6.159703, 0.005775], [4.111007, 4.112369, 4.115641], [4.109943, 6.159703, 6.162975], [6.158342, 4.111304, 6.162975], [6.158342, 6.159703, 4.114576], [4.111007, 4.112369, 8.21031], [4.111876, 6.159703, 10.261588], [6.158342, 4.113237, 10.261588], [6.158342, 6.159703, 8.211374], [4.124625, 8.19342, 0.005775], [4.122687, 10.25424, 2.068439], [6.158342, 8.206169, 2.064362], [6.158342, 10.258137, 0.005775], [4.111007, 8.207037, 4.115641], [4.111876, 10.258316, 6.162975], [6.158342, 8.208102, 6.162975], [6.158342, 10.258316, 4.116509], [4.111007, 8.207037, 8.21031], [4.122687, 10.25424, 10.257512], [6.158342, 8.206169, 10.261588], [6.158342, 10.258316, 8.209441], [8.191232, 0.002503, 0.005775], [8.193996, 2.065167, 2.068439], [10.196422, 0.002503, 2.124895], [10.196422, 2.121623, 0.005775], [8.192058, 0.002503, 4.129258], [8.204807, 2.06109, 6.162975], [10.256776, 0.002503, 6.162975], [10.252878, 2.065167, 4.127321], [8.192058, 0.002503, 8.196692], [8.193996, 2.065167, 10.257512], [10.196422, 0.002503, 10.201056], [10.252878, 2.065167, 8.19863], [8.192058, 4.125986, 0.005775], [8.204807, 6.159703, 2.064362], [10.252878, 4.124048, 2.068439], [10.256776, 6.159703, 0.005775], [8.205676, 4.112369, 4.115641], [8.20674, 6.159703, 6.162975], [10.256954, 4.113237, 6.162975], [10.256954, 6.159703, 4.116509], [8.205676, 4.112369, 8.21031], [8.204807, 6.159703, 10.261588], [10.252878, 4.124048, 10.257512], [10.256954, 6.159703, 8.209441], [8.192058, 8.19342, 0.005775], [8.193996, 10.25424, 2.068439], [10.252878, 8.195358, 2.068439], [10.196422, 10.197784, 0.005775], [8.205676, 8.207037, 4.115641], [8.204807, 10.258316, 6.162975], [10.256954, 8.206169, 6.162975], [10.252878, 10.25424, 4.127321], [8.205676, 8.207037, 8.21031], [8.193996, 10.25424, 10.257512], [10.252878, 8.195358, 10.257512], [10.252878, 10.25424, 8.19863]]}}, {"cell": "close-packed stack, pure, with no fault", "dft_version": "0.2.0", "k_mesh": [15, 15, 5], "energy_eV": -182494.56517566176, "stress_GPa": [[0.1023, 0.0, 0.0], [0.0, 0.1023, 0.0], [0.0, 0.0, -0.0302]], "total_site_moment_bohr_magnetons": 0.0, "start_made_by": "the ideal lattice", "start_angstrom": {"symbols": ["Ag", "Ag", "Ag", "Ag", "Ag", "Ag", "Ag", "Ag", "Ag", "Ag", "Ag", "Ag", "Ag", "Ag", "Ag", "Ag", "Ag", "Ag", "Ag", "Ag", "Ag", "Ag", "Ag", "Ag"], "cell": [[5.805347, -0.0, 0.0], [2.902673, 5.027578, 0.0], [0.0, 0.0, 14.220137]], "positions": [[0.0, 0.0, 0.0], [1.451337, 2.513789, 0.0], [2.902673, -0.0, 0.0], [4.35401, 2.513789, 0.0], [1.451337, 0.83793, 2.370023], [2.902673, 3.351718, 2.370023], [4.35401, 0.83793, 2.370023], [5.805347, 3.351718, 2.370023], [2.902673, 1.675859, 4.740046], [4.35401, 4.189648, 4.740046], [5.805347, 1.675859, 4.740046], [7.256683, 4.189648, 4.740046], [4.35401, 2.513789, 7.110069], [2.902673, 0.0, 7.110069], [1.451337, 2.513789, 7.110069], [-0.0, 0.0, 7.110069], [5.805347, 3.351718, 9.480091], [4.35401, 0.83793, 9.480091], [2.902673, 3.351718, 9.480091], [1.451337, 0.83793, 9.480091], [7.256683, 4.189648, 11.850114], [5.805347, 1.675859, 11.850114], [4.35401, 4.189648, 11.850114], [2.902673, 1.675859, 11.850114]]}, "relaxed_by_dft_angstrom": {"symbols": ["Ag", "Ag", "Ag", "Ag", "Ag", "Ag", "Ag", "Ag", "Ag", "Ag", "Ag", "Ag", "Ag", "Ag", "Ag", "Ag", "Ag", "Ag", "Ag", "Ag", "Ag", "Ag", "Ag", "Ag"], "cell": [[5.805347, 0.0, 0.0], [2.902673, 5.027578, 0.0], [0.0, 0.0, 14.220137]], "positions": [[-0.0, -0.0, 0.0], [1.451336, 2.513789, 0.0], [2.902674, -0.0, 0.0], [4.35401, 2.513789, 0.0], [1.451337, 0.837929, 2.370023], [2.902673, 3.351718, 2.370023], [4.35401, 0.837929, 2.370023], [5.805347, 3.351718, 2.370023], [2.902673, 1.675859, 4.740046], [4.35401, 4.189648, 4.740046], [5.805347, 1.675859, 4.740046], [7.256683, 4.189648, 4.740046], [4.35401, 2.513789, 7.110069], [2.902674, -0.0, 7.110069], [1.451336, 2.513789, 7.110069], [-0.0, -0.0, 7.110069], [5.805347, 3.351718, 9.480091], [4.35401, 0.837929, 9.480091], [2.902673, 3.351718, 9.480091], [1.451337, 0.837929, 9.480091], [7.256683, 4.189648, 11.850114], [5.805347, 1.675859, 11.850114], [4.35401, 4.189648, 11.850114], [2.902673, 1.675859, 11.850114]]}}, {"cell": "close-packed stack, pure, with a fault", "dft_version": "0.2.0", "k_mesh": [15, 15, 5], "energy_eV": -182494.53199913597, "stress_GPa": [[0.1084, -0.0008, 0.0215], [-0.0008, 0.1075, -0.0124], [0.0215, -0.0124, -0.2204]], "total_site_moment_bohr_magnetons": 0.0, "start_made_by": "the ideal lattice", "start_angstrom": {"symbols": ["Ag", "Ag", "Ag", "Ag", "Ag", "Ag", "Ag", "Ag", "Ag", "Ag", "Ag", "Ag", "Ag", "Ag", "Ag", "Ag", "Ag", "Ag", "Ag", "Ag", "Ag", "Ag", "Ag", "Ag"], "cell": [[5.805347, -0.0, 0.0], [2.902673, 5.027578, 0.0], [-1.451337, 0.83793, 14.220137]], "positions": [[0.0, 0.0, 0.0], [1.451337, 2.513789, 0.0], [2.902673, -0.0, 0.0], [4.35401, 2.513789, 0.0], [1.451337, 0.83793, 2.370023], [2.902673, 3.351718, 2.370023], [4.35401, 0.83793, 2.370023], [5.805347, 3.351718, 2.370023], [2.902673, 1.675859, 4.740046], [4.35401, 4.189648, 4.740046], [5.805347, 1.675859, 4.740046], [7.256683, 4.189648, 4.740046], [4.35401, 2.513789, 7.110069], [5.805347, 5.027578, 7.110069], [1.451337, 2.513789, 7.110069], [2.902673, 5.027578, 7.110069], [5.805347, 3.351718, 9.480091], [4.35401, 0.83793, 9.480091], [2.902673, 3.351718, 9.480091], [1.451337, 0.83793, 9.480091], [1.451337, 4.189648, 11.850114], [0.0, 1.675859, 11.850114], [4.35401, 4.189648, 11.850114], [2.902673, 1.675859, 11.850114]]}, "relaxed_by_dft_angstrom": {"symbols": ["Ag", "Ag", "Ag", "Ag", "Ag", "Ag", "Ag", "Ag", "Ag", "Ag", "Ag", "Ag", "Ag", "Ag", "Ag", "Ag", "Ag", "Ag", "Ag", "Ag", "Ag", "Ag", "Ag", "Ag"], "cell": [[5.805347, 0.0, 0.0], [2.902673, 5.027578, 0.0], [-1.451337, 0.83793, 14.220137]], "positions": [[-0.00011, 6.3e-05, 0.003446], [1.451227, 2.513852, 0.003446], [2.902564, 6.3e-05, 0.003446], [4.3539, 2.513852, 0.003446], [1.451288, 0.837958, 2.375123], [2.902624, 3.351747, 2.375123], [4.353961, 0.837958, 2.375123], [5.805298, 3.351747, 2.375123], [2.902654, 1.67587, 4.741737], [4.353991, 4.189659, 4.741737], [5.805328, 1.67587, 4.741737], [7.256664, 4.189659, 4.741737], [4.354029, 2.513778, 7.108378], [5.805366, 5.027567, 7.108378], [1.451356, 2.513778, 7.108378], [2.902692, 5.027567, 7.108378], [5.805396, 3.35169, 9.474992], [4.354059, 0.837901, 9.474992], [2.902722, 3.35169, 9.474992], [1.451386, 0.837901, 9.474992], [1.451446, 4.189585, 11.846668], [0.00011, 1.675796, 11.846668], [4.35412, 4.189585, 11.846668], [2.902783, 1.675796, 11.846668]]}}, {"cell": "close-packed stack, one Bi, with no fault", "k_mesh": [15, 15, 5], "energy_eV": -187301.02348928526, "stress_GPa": [[0.0878, 0.0, 0.0], [0.0, 0.0878, -0.0], [0.0, -0.0, -0.0625]], "total_site_moment_bohr_magnetons": 0.0, "start_made_by": "the ideal lattice", "start_angstrom": {"symbols": ["Bi", "Ag", "Ag", "Ag", "Ag", "Ag", "Ag", "Ag", "Ag", "Ag", "Ag", "Ag", "Ag", "Ag", "Ag", "Ag", "Ag", "Ag", "Ag", "Ag", "Ag", "Ag", "Ag", "Ag"], "cell": [[5.864744, -0.0, -0.0], [2.932372, 5.079017, -0.0], [0.0, 0.0, 14.365629]], "positions": [[0.0, 0.0, 0.0], [1.466186, 2.539508, -0.0], [2.932372, -0.0, -0.0], [4.398558, 2.539508, -0.0], [1.466186, 0.846503, 2.394272], [2.932372, 3.386011, 2.394272], [4.398558, 0.846503, 2.394272], [5.864744, 3.386011, 2.394272], [2.932372, 1.693006, 4.788543], [4.398558, 4.232514, 4.788543], [5.864744, 1.693006, 4.788543], [7.33093, 4.232514, 4.788543], [4.398558, 2.539508, 7.182815], [2.932372, -0.0, 7.182815], [1.466186, 2.539508, 7.182815], [-0.0, -0.0, 7.182815], [5.864744, 3.386011, 9.577086], [4.398558, 0.846503, 9.577086], [2.932372, 3.386011, 9.577086], [1.466186, 0.846503, 9.577086], [7.33093, 4.232514, 11.971358], [5.864744, 1.693006, 11.971358], [4.398558, 4.232514, 11.971358], [2.932372, 1.693006, 11.971358]]}, "relaxed_by_dft_angstrom": {"symbols": ["Bi", "Ag", "Ag", "Ag", "Ag", "Ag", "Ag", "Ag", "Ag", "Ag", "Ag", "Ag", "Ag", "Ag", "Ag", "Ag", "Ag", "Ag", "Ag", "Ag", "Ag", "Ag", "Ag", "Ag"], "cell": [[5.864744, 0.0, 0.0], [2.932372, 5.079017, 0.0], [0.0, 0.0, 14.365629]], "positions": [[0.0, -0.0, 0.0], [1.466186, 2.539508, 0.0], [2.932372, -0.0, 0.0], [4.398558, 2.539508, 0.0], [1.494915, 0.863089, 2.502706], [2.932372, 3.352838, 2.502706], [4.369829, 0.863089, 2.502706], [5.864744, 3.386011, 2.435461], [2.932372, 1.693006, 4.850382], [4.401454, 4.230842, 4.825466], [5.864744, 1.69635, 4.825466], [7.328034, 4.230842, 4.825466], [4.398558, 2.539508, 7.182815], [2.932372, -0.0, 7.182815], [1.466186, 2.539508, 7.182815], [0.0, -0.0, 7.182815], [5.864744, 3.386011, 9.515247], [4.395662, 0.848175, 9.540164], [2.932372, 3.382667, 9.540164], [1.469082, 0.848175, 9.540164], [7.302201, 4.215928, 11.862923], [5.864744, 1.726178, 11.862923], [4.427287, 4.215928, 11.862923], [2.932372, 1.693006, 11.930169]]}}, {"cell": "close-packed stack, one Bi in layer 1 from a fault", "k_mesh": [15, 15, 5], "energy_eV": -187301.03774149047, "stress_GPa": [[0.0891, 0.0012, -0.0071], [0.0012, 0.0904, 0.0041], [-0.0071, 0.0041, -0.006]], "total_site_moment_bohr_magnetons": 0.0, "start_made_by": "the ideal lattice", "start_angstrom": {"symbols": ["Bi", "Ag", "Ag", "Ag", "Ag", "Ag", "Ag", "Ag", "Ag", "Ag", "Ag", "Ag", "Ag", "Ag", "Ag", "Ag", "Ag", "Ag", "Ag", "Ag", "Ag", "Ag", "Ag", "Ag"], "cell": [[5.864744, -0.0, -0.0], [2.932372, 5.079017, -0.0], [-1.466186, 0.846503, 14.365629]], "positions": [[0.0, 0.0, 0.0], [1.466186, 2.539508, -0.0], [2.932372, -0.0, -0.0], [4.398558, 2.539508, -0.0], [1.466186, 0.846503, 2.394272], [2.932372, 3.386011, 2.394272], [4.398558, 0.846503, 2.394272], [5.864744, 3.386011, 2.394272], [2.932372, 1.693006, 4.788543], [4.398558, 4.232514, 4.788543], [5.864744, 1.693006, 4.788543], [7.33093, 4.232514, 4.788543], [4.398558, 2.539508, 7.182815], [5.864744, 5.079017, 7.182815], [1.466186, 2.539508, 7.182815], [2.932372, 5.079017, 7.182815], [5.864744, 3.386011, 9.577086], [4.398558, 0.846503, 9.577086], [2.932372, 3.386011, 9.577086], [1.466186, 0.846503, 9.577086], [1.466186, 4.232514, 11.971358], [0.0, 1.693006, 11.971358], [4.398558, 4.232514, 11.971358], [2.932372, 1.693006, 11.971358]]}, "relaxed_by_dft_angstrom": {"symbols": ["Bi", "Ag", "Ag", "Ag", "Ag", "Ag", "Ag", "Ag", "Ag", "Ag", "Ag", "Ag", "Ag", "Ag", "Ag", "Ag", "Ag", "Ag", "Ag", "Ag", "Ag", "Ag", "Ag", "Ag"], "cell": [[5.864744, 0.0, 0.0], [2.932372, 5.079017, 0.0], [-1.466186, 0.846503, 14.365629]], "positions": [[-0.003108, 0.001794, 0.000828], [1.47421, 2.534875, 0.001148], [2.930879, 0.007526, 0.002365], [4.391294, 2.537038, 0.002365], [1.494765, 0.862413, 2.507313], [2.932883, 3.353306, 2.507313], [4.370649, 0.862616, 2.508249], [5.866427, 3.38504, 2.418117], [2.932559, 1.692898, 4.85494], [4.405014, 4.228786, 4.820237], [5.864982, 1.699408, 4.824475], [7.325504, 4.229106, 4.824475], [4.400592, 2.541504, 7.183957], [5.864033, 5.076258, 7.183957], [1.463813, 2.540878, 7.188004], [2.932745, 5.078801, 7.172918], [5.856089, 3.391008, 9.536496], [4.399427, 0.846001, 9.529941], [2.94012, 3.392428, 9.53255], [1.464504, 0.836584, 9.53255], [1.467465, 4.202786, 11.859806], [0.026385, 1.706762, 11.859806], [4.399632, 4.231894, 11.947672], [2.905551, 1.708491, 11.856813]]}}, {"cell": "close-packed stack, one Bi in layer 2 from a fault", "k_mesh": [15, 15, 5], "energy_eV": -187301.00671337155, "stress_GPa": [[0.1003, -0.0058, -0.0054], [-0.0058, 0.0937, 0.0031], [-0.0054, 0.0031, -0.1441]], "total_site_moment_bohr_magnetons": 0.0, "start_made_by": "the ideal lattice", "start_angstrom": {"symbols": ["Ag", "Ag", "Ag", "Ag", "Bi", "Ag", "Ag", "Ag", "Ag", "Ag", "Ag", "Ag", "Ag", "Ag", "Ag", "Ag", "Ag", "Ag", "Ag", "Ag", "Ag", "Ag", "Ag", "Ag"], "cell": [[5.864744, -0.0, -0.0], [2.932372, 5.079017, -0.0], [-1.466186, 0.846503, 14.365629]], "positions": [[0.0, 0.0, 0.0], [1.466186, 2.539508, -0.0], [2.932372, -0.0, -0.0], [4.398558, 2.539508, -0.0], [1.466186, 0.846503, 2.394272], [2.932372, 3.386011, 2.394272], [4.398558, 0.846503, 2.394272], [5.864744, 3.386011, 2.394272], [2.932372, 1.693006, 4.788543], [4.398558, 4.232514, 4.788543], [5.864744, 1.693006, 4.788543], [7.33093, 4.232514, 4.788543], [4.398558, 2.539508, 7.182815], [5.864744, 5.079017, 7.182815], [1.466186, 2.539508, 7.182815], [2.932372, 5.079017, 7.182815], [5.864744, 3.386011, 9.577086], [4.398558, 0.846503, 9.577086], [2.932372, 3.386011, 9.577086], [1.466186, 0.846503, 9.577086], [1.466186, 4.232514, 11.971358], [0.0, 1.693006, 11.971358], [4.398558, 4.232514, 11.971358], [2.932372, 1.693006, 11.971358]]}, "relaxed_by_dft_angstrom": {"symbols": ["Ag", "Ag", "Ag", "Ag", "Bi", "Ag", "Ag", "Ag", "Ag", "Ag", "Ag", "Ag", "Ag", "Ag", "Ag", "Ag", "Ag", "Ag", "Ag", "Ag", "Ag", "Ag", "Ag", "Ag"], "cell": [[5.864744, 0.0, 0.0], [2.932372, 5.079017, 0.0], [-1.466186, 0.846503, 14.365629]], "positions": [[-0.028273, -0.014454, -0.103628], [1.464567, 2.57122, -0.103628], [2.959024, -0.015388, -0.104198], [4.396733, 2.540562, -0.041427], [1.468341, 0.845258, 2.397838], [2.931995, 3.386229, 2.396711], [4.399613, 0.847324, 2.396068], [5.86456, 3.384687, 2.396068], [2.962042, 1.710456, 4.898288], [4.398281, 4.198094, 4.898288], [5.836395, 1.709373, 4.89651], [7.330282, 4.232888, 4.827774], [4.400212, 2.538553, 7.246469], [5.869014, 5.076552, 7.216204], [1.465936, 2.543259, 7.216995], [2.928999, 5.077358, 7.216995], [5.8673, 3.387295, 9.577154], [4.398724, 0.843648, 9.577154], [2.930166, 3.387285, 9.573751], [1.466471, 0.846338, 9.568177], [1.471948, 4.229188, 11.92851], [0.000762, 1.692565, 11.930962], [4.392174, 4.230241, 11.924632], [2.931149, 1.699671, 11.924632]]}}, {"cell": "close-packed stack, one Bi in layer 3 from a fault", "k_mesh": [15, 15, 5], "energy_eV": -187300.9886304018, "stress_GPa": [[0.0777, -0.0074, -0.0051], [-0.0074, 0.0692, 0.003], [-0.0051, 0.003, -0.2168]], "total_site_moment_bohr_magnetons": 0.0, "start_made_by": "the ideal lattice", "start_angstrom": {"symbols": ["Ag", "Ag", "Ag", "Ag", "Ag", "Ag", "Ag", "Ag", "Bi", "Ag", "Ag", "Ag", "Ag", "Ag", "Ag", "Ag", "Ag", "Ag", "Ag", "Ag", "Ag", "Ag", "Ag", "Ag"], "cell": [[5.864744, -0.0, -0.0], [2.932372, 5.079017, -0.0], [-1.466186, 0.846503, 14.365629]], "positions": [[0.0, 0.0, 0.0], [1.466186, 2.539508, -0.0], [2.932372, -0.0, -0.0], [4.398558, 2.539508, -0.0], [1.466186, 0.846503, 2.394272], [2.932372, 3.386011, 2.394272], [4.398558, 0.846503, 2.394272], [5.864744, 3.386011, 2.394272], [2.932372, 1.693006, 4.788543], [4.398558, 4.232514, 4.788543], [5.864744, 1.693006, 4.788543], [7.33093, 4.232514, 4.788543], [4.398558, 2.539508, 7.182815], [5.864744, 5.079017, 7.182815], [1.466186, 2.539508, 7.182815], [2.932372, 5.079017, 7.182815], [5.864744, 3.386011, 9.577086], [4.398558, 0.846503, 9.577086], [2.932372, 3.386011, 9.577086], [1.466186, 0.846503, 9.577086], [1.466186, 4.232514, 11.971358], [0.0, 1.693006, 11.971358], [4.398558, 4.232514, 11.971358], [2.932372, 1.693006, 11.971358]]}, "relaxed_by_dft_angstrom": {"symbols": ["Ag", "Ag", "Ag", "Ag", "Ag", "Ag", "Ag", "Ag", "Bi", "Ag", "Ag", "Ag", "Ag", "Ag", "Ag", "Ag", "Ag", "Ag", "Ag", "Ag", "Ag", "Ag", "Ag", "Ag"], "cell": [[5.864744, 0.0, 0.0], [2.932372, 5.079017, 0.0], [-1.466186, 0.846503, 14.365629]], "positions": [[-0.001349, 0.000779, -0.061599], [1.463333, 2.541155, -0.032327], [2.933325, -0.002698, -0.031968], [4.401371, 2.540032, -0.031968], [1.436568, 0.830222, 2.290171], [2.931662, 3.419801, 2.290171], [4.426676, 0.830269, 2.291966], [5.86431, 3.386262, 2.358885], [2.932239, 1.693082, 4.790161], [4.398323, 4.23265, 4.788899], [5.864628, 1.693296, 4.789879], [7.33062, 4.23247, 4.789879], [4.428504, 2.556588, 7.289355], [5.864926, 5.044543, 7.289355], [1.438074, 2.555739, 7.289463], [2.933074, 5.078611, 7.220065], [5.865051, 3.385834, 9.63837], [4.402737, 0.84409, 9.605077], [2.933009, 3.390173, 9.609043], [1.4629, 0.84387, 9.609043], [1.467985, 4.232684, 11.96843], [0.000752, 1.691363, 11.96843], [4.396395, 4.233763, 11.976722], [2.931304, 1.693622, 11.960793]]}}], "run_times": ["r²SCAN equation of state in the DFT code (1 atoms): 14 s on 16 vCPUs (Intel Xeon).", "vibrations with the learned potential PET-OMat (108 atoms): 63 s on 16 vCPUs (Intel Xeon).", "search for sites, and vibrations, with the learned potential PET-OMat (108 atoms): 100 s on 16 vCPUs (AMD EPYC).", "r²SCAN relaxation, 4 runs (24 to 108 atoms): 33 to 136 s each on 16 vCPUs (AMD EPYC).", "r²SCAN relaxation, 4 runs (24 atoms): 87 to 677 s each on 60 vCPUs (AMD EPYC, Intel Xeon).", "search for states of lower symmetry with the learned potential PET-OMat (24 atoms): 24 s on 16 vCPUs (AMD EPYC)."]}